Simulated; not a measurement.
{"formula": "Ag2GeSe2S", "space_group": "Cmc2_1", "property": "second-order optical susceptibility", "method": {"name": "r²SCAN perturbation theory to third order, for the electrons at low frequency with the ions held, on the structure from r²SCAN+rVV10", "program": "Our DFT code, with our own scripts for the figures over directions", "known_error": "In our tests on CdTe, ZnGeP₂, GaAs and ZnO, whose gaps in r²SCAN are under 1.5 eV, the largest entries were 1.2, 1.2, 1.35 and 3.2 times those measured with infrared light (ZnO's by Zu et al., arXiv:2304.14532), and a smaller entry was far rougher."}, "notes": ["The response has local fields but no excitons, and keeps r²SCAN's own gap, which is about 0.5 eV on its k-mesh, though a mesh can miss the band edges.", "d is half of χ⁽²⁾, in Voigt's notation with x, y and z along a, b and c. Symmetry, and Kleinman's at low frequency, gives the entries that aren't listed, and all change sign in the inverted crystal.", "A powder's d is Kurtz and Perry's root mean square over orientations, which ignores phase matching. The largest d is a size, without its sign.", "The remaining notes are on the crystal's structure and ground state.", "r²SCAN+rVV10 puts Cu's and Ag's filled d levels too high, so such a compound's gap is typically 0.6 to 1.1 eV too narrow, and can close."], "values": {"powder_d_pm_per_V": 64.4, "largest_d_with_pump_and_harmonic_polarised_alike_pm_per_V": 97.1, "light_polarised_for_that_d": "along c", "d_pm_per_V": {"d33": 97.1, "d32": -65.7, "d31": -63.0}, "refractive_indices_for_light_polarised": {"along a": 2.876, "along b": 2.878, "along c": 3.032}, "miller_ratio_pm_per_V": 0.148}, "structure": {"cell": {"a": 12.096, "b": 7.22, "c": 6.564}, "sites": [["Ag", "8b", 0.1376, 0.1498, 0], ["Ge", "4a", 0, 0.3439, 0.475], ["Se", "8b", 0.1633, 0.1955, 0.3924], ["S", "4a", 0, 0.3657, 0.8344]], "relaxed_in": "r²SCAN+rVV10", "starting_structure": "a calculated one from the Alexandria database"}, "ground_state": {"method": "r²SCAN+rVV10", "program": "our DFT code", "energy_above_hull_meV_per_atom": 31, "magnetic_order": "none"}, "repeats": [{"of": "the static χ⁽²⁾", "report": ["Static χ⁽²⁾: not repeated. The semilocal gap is under 1.8 eV, which is too narrow for the k-points that we allow in ABINIT."]}], "notes_on_the_results": {"notes": ["Miller's ratio is the powder's d over the cube of the mean linear susceptibility. The run bounds its own numerical error at 0.47 pm/V in an entry of d."]}, "run_times": {"this_property": ["Our DFT code, r²SCAN DFPT Raman tensors and χ⁽²⁾ with their ground state (12 atoms, 4×4×4 k-mesh, 252-point k-mesh for the density and further k-points of its own for the field's response): 23 min on 16 vCPUs (Intel Xeon)."]}}